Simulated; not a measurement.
{"formula": "AgCoMnCl6", "space_group": "P-31c", "property": "magnetic ground state among collinear orders", "method": {"name": "r²SCAN+U (U = 2.3 eV on Co and 1.7 eV on Mn)", "program": "dft", "known_error": "On oxides and halides with a U in our tests, it told rightly whether a magnet has a net moment or is an antiferromagnet in 158 of 184, missed measured ordered moments by 0.3 μB on average, and gave an order to 10 of 11 that really have none. Its competing phases and elements may have used any of our builds. Put on one zero, their energies agreed within 0.13 meV per atom in nine of ten, but about one magnetic run in fifty ended in another state."}, "notes": ["The moments are spins alone, and a site's is that within a sphere whose radius is about 0.4 of its atom's shortest bond.", "The polarisation is averaged over about 0.1 eV."], "caution": "Some of these results are doubtful; see the notes after them.", "structure": {"cell": {"a": 6.254, "c": 11.624}, "sites": [["Ag", "2b", 0, 0, 0], ["Co", "2c", "1/3", "2/3", 0.25], ["Mn", "2d", "2/3", "1/3", 0.25], ["Cl", "12i", 0, 0.3493, 0.1323]], "relaxed_in": "r²SCAN+U (U = 2.3 eV on Co and 1.7 eV on Mn)", "starting_structure": "a calculated one from the Alexandria database"}, "values": {"magnetic_order": "ferromagnetic", "kind_of_order_is_decided_in_this_method": false, "net_moment_μB_per_formula_unit": 7.0, "magnetisation_T": 0.41, "site_moments_μB": {"Ag": -0.19, "Co": 2.67, "Mn": 4.2}, "spin_polarisation_at_fermi_level_percent": 100, "whole_band_gap_of_the_insulating_spin_eV": 2.93, "list_of_orders": [{"order": "parallel spins", "energy_meV_per_magnetic_atom": 0}, {"order": "spins opposed in half of the Co–Mn pairs at 3.61 Å and half at 5.81 Å", "energy_meV_per_magnetic_atom": 1.6}, {"order": "Co opposed to Mn (spins opposed in all of the Co–Mn pairs at 3.61 Å and all at 5.81 Å)", "energy_meV_per_magnetic_atom": 3.9}, {"order": "spins opposed in 2/3 of the Co–Mn pairs at 3.61 Å and none at 5.81 Å", "energy_meV_per_magnetic_atom": 23}]}, "ground_state": {"method": "r²SCAN+U", "program": "dft", "energy_above_hull_meV_per_atom": 26}, "notes_on_the_results": {"notes": ["By their coarse meshes of k-points, the list's energies can be several meV off.", "The magnetic order is undecided, since the lowest states are too close to rank with confidence. One of them has a net moment of 4.0 μB per formula unit, and the values are for another.", "This is the lowest state found from 22 collinear starts. The list's distances and energies, per Co or Mn atom, are from rougher runs with fewer k-points, on the structure relaxed from parallel spins. With the full k-points, and relaxed only where that promised a gain, the best other state lies 1.1 meV per Co or Mn atom higher. The list leaves out further states, from +26 up.", "The Co and Mn ions lie on a symmetry axis and, by a rough count from the net moment, may have their d level partly filled, and no run started from a Jahn–Teller distortion that alternates from ion to ion. So r²SCAN+U could have missed a gap that needs such a distortion, or an order of the orbitals or charges.", "The electrons with a U may settle in several states, and this is the lowest that a search found in this cell. A run that starts from free atoms' orbitals, with high parallel spins, ends instead in an insulator. That lies 37 meV per atom above the lowest state that a search of the orbitals finds, with both on a starting guess that a learned potential had relaxed and DFT hadn't.", "It is a half-metal, with its gap in the minority spin.", "The crystal comes out as a metal with its U, which suits insulators: a U favours moments, and an order of charges or orbitals that would open a gap can be missed."]}}